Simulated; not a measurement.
{"formula": "AuCrTe4", "space_group": "P2/m", "property": "surface energy and work function", "of": {"face": "(1 0 0)", "termination": "Te, with Te at 0.41 Å and AuCr at 1.65 Å beneath it as cut"}, "method": {"name": "r²SCAN+rVV10 on a slab", "program": "dft", "known_error": "In our r²SCAN tests on four faces of Fe and Ni, work functions were 0.25 to 1.0 eV too low, and Fe's mean surface energy matched measurement; other magnets' are untested."}, "notes": ["The slab was started in the crystal's magnetic order, and no other was tried at the face.", "The surface stress is rough: in our test on one face of a metal, it went from 0.8 to 1.9 N/m with the mesh and the thickness.", "The moments are sizes, for each element's outermost atoms, however deep those lie. Each is within a sphere whose radius is about 0.4 of its atom's shortest bond, so a change in that bond at the face changes the value by that alone.", "The cut breaks 3.3 Te–Te (2.84 Å) bonds per nm², for the two new faces together.", "The slab is bare and stoichiometric. A learned potential (PET-OMat) chose its cut and starting positions, from which r²SCAN+rVV10 relaxed it. A reconstruction may have been missed, and no other thickness was tried.", "The values leave out spin–orbit coupling.", "The remaining notes are on the crystal's structure and ground state.", "r²SCAN+rVV10 can give a metal moments that are too large, or that the real one lacks, and can choose the wrong order."], "caution": "The crystal's structure or ground state is in some doubt; see the notes after the results.", "values": {"surface_energy_J_per_m2": 0.43, "work_function_eV": 5.49, "tensile_surface_stress_averaged_over_directions_N_per_m": 1.0, "outer_atoms_move_out_from_slab_middle_A": {"Te": 0.04}, "moment_within_spheres_of_topmost_atoms_μB": {"Cr": 3.05}, "their_moment_within_spheres_in_the_crystal_μB": {"Cr": 3.13}}, "structure": {"cell": {"a": 5.534, "b": 4.027, "c": 7.456, "beta": 91.05}, "sites": [["Au", "1a", 0, 0, 0], ["Cr", "1f", 0, 0.5, 0.5], ["Te", "2m", 0.2974, 0, 0.3801], ["Te", "2n", 0.2231, 0.5, 0.8299]], "relaxed_in": "r²SCAN+rVV10", "starting_structure": "a calculated one from the Materials Project", "slab": {"atoms": 24, "thickness_A": 11.1, "surface_cell": {"a": 4.03, "b": 14.91, "gamma": 90.0}}}, "ground_state": {"method": "r²SCAN+rVV10", "program": "dft", "energy_above_hull_meV_per_atom": 0, "magnetic_order": "antiferromagnetic"}, "notes_on_the_results": {"notes": ["The remaining notes are on the crystal's structure and ground state.", "The ground state's bands, in r²SCAN+rVV10, touch or overlap only slightly, and that functional can close a real gap.", "Spin–orbit coupling takes the ground state's density of states at the Fermi level from 0.07 to 0.09 per eV per atom."]}, "run_times": {"this_property": ["The learned potential PET-OMat, first guess at the structure, which DFT may not use (12 atoms): 6 s on 4 vCPUs (AMD EPYC).", "The learned potential PET-OMat, screening and relaxations of candidate slabs, 3 runs (at most 96 atoms): from 69 s (1 face) to 5.2 min (13 faces) on 16 vCPUs (AMD EPYC), summing to 7.5 min.", "r²SCAN+rVV10 relaxation in a fixed cell, 4 runs (spin-polarised, cell with vacuum): from 92 s (24 atoms, 27 k-points, 6 steps) to 8.5 min (48 atoms, 20 k-points, 7 steps) on 16 vCPUs (AMD EPYC), summing to 16 min.", "r²SCAN+rVV10 single point, 7 runs (spin-polarised): from 61 s (12 atoms, 630 k-points) to 6.7 min (48 atoms, 42 k-points, cell with vacuum) on 16 vCPUs (AMD EPYC), summing to 18 min.", "Together these used 11 vCPU-hours.", "These runs were for 4 cuts of its faces together."]}}